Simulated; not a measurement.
{"material": "amorphous B₀.₇Y₀.₃O₁.₅ on GaN", "family": "amorphous insulators on GaN and silicon carbide", "design": {"channel": "GaN", "host": "B", "guest": "Y", "share": 0.3, "nitrogen": 0}, "what": "one cell of amorphous B₀.₇Y₀.₃O₁.₅", "formula": "Y15B35O75", "method": "Quenched from the melt with the learned potential PET-MAD, which also gave the vibrations, and relaxed with its cell in r²SCAN (our DFT code). The gap with vibrations is from one snapshot, so its difference from the gap at rest is noisy. A gap is at Γ. It passes over one filled level for every 20 anions, and up to as many empty ones that are spread over fewer than ten atoms. The optical permittivity is from r²SCAN in VASP.", "check_against_measurements": {"summary": "Barriers for holes were compared with 18 photoemission values from three groups, mostly of simple oxides on GaN. A change of insulator within one group's values was 0.63 eV off, against 1.03 eV for predicting no change, but among the metal oxides alone it was hardly better than predicting no change. Barriers for electrons failed the same check (1.6 eV off, no better than no change), and oxynitrides, the interface's own dipole and the other properties are unchecked.", "properties": {"barrier for holes": {"bar": "missed, with an error in a change of 0.63 eV, where 0.5 was allowed and predicting no change gives 1.03", "least_change_taken_as_resolved": "0.65 eV"}}, "failed": {"barrier for electrons": "an error in a change of 1.63 eV, against a bar of 0.50 and 1.60 for predicting no change"}}, "known_limit": "Against 12 measured cases on GaN and SiC, ten of this method's conduction edges were within about 0.8 eV, as often high as low. MgO's was about 3 eV too low, and that of an oxide of Al and Ti 1.5 eV too high. So a change in the barrier for electrons between insulators was no better than predicting none.", "caveats": ["By our own rule, a cell is partly crystallised if its cations' strongest Bragg peak is over half a perfect crystal's. Glassy ones have 0.15 to 0.4 of it, and some lie between.", "The hybrid's gaps of these glasses can miss those of real films by about 2 eV either way. Silica's is 9.9 eV against a measured 8.9 (Afanas'ev and Stesmans, 2000), and MgO's barriers on GaN are 2.3 eV for holes and 0.1 for electrons, against a measured 1.2 and 2.8 (Supardan and colleagues, 2019)."], "quench_ps": 14.1, "partly_crystallised": false, "density_g_cm3": 2.795, "optical_permittivity_zz": 2.543, "gap_ev": {"r2scan": 5.159, "hse06": 6.328, "dielectric_dependent_pbe0": 8.488, "dielectric_dependent_pbe0_with_vibrations": 7.888}, "cations": {"B": {"anions_around": 2.971, "median_bond_angstrom": 1.373}, "Y": {"anions_around": 7.2, "median_bond_angstrom": 2.345}}, "largest_force_left_ev_angstrom": 0.024, "structure_from_learned_potential": {"lattice_angstrom": [[11.977, 0.0, 0.0], [0.0, 11.977, 0.0], [0.0, 0.0, 11.977]], "sites_fractional": [["O", 0.5197, 0.2378, 0.9637], ["O", 0.0637, 0.9623, 0.3411], ["Y", 0.6531, 0.9717, 0.1739], ["O", 0.1384, 0.434, 0.2173], ["B", 0.845, 0.5152, 0.6725], ["O", 0.3042, 0.3384, 0.1633], ["O", 0.45, 0.1548, 0.6264], ["B", 0.7162, 0.2468, 0.1799], ["B", 0.5171, 0.7067, 0.7271], ["O", 0.2812, 0.8874, 0.0313], ["O", 0.9993, 0.8925, 0.8351], ["O", 0.8514, 0.0437, 0.1669], ["Y", 0.0844, 0.3762, 0.8875], ["B", 0.9727, 0.026, 0.3896], ["O", 0.9018, 0.9587, 0.9992], ["B", 0.538, 0.2078, 0.6728], ["O", 0.5747, 0.2163, 0.4227], ["Y", 0.6943, 0.6853, 0.3974], ["O", 0.5305, 0.7159, 0.3192], ["B", 0.6183, 0.2149, 0.9215], ["O", 0.3055, 0.6246, 0.9471], ["O", 0.5332, 0.0138, 0.0292], ["O", 0.3187, 0.032, 0.1623], ["B", 0.2091, 0.3863, 0.6727], ["O", 0.2762, 0.1042, 0.453], ["O", 0.2613, 0.3559, 0.356], ["B", 0.5923, 0.4178, 0.1699], ["O", 0.8726, 0.7158, 0.4577], ["O", 0.5781, 0.9523, 0.5819], ["O", 0.6688, 0.1114, 0.9154], ["O", 0.9015, 0.821, 0.2444], ["B", 0.8788, 0.1358, 0.2378], ["B", 0.9308, 0.7401, 0.5408], ["O", 0.4867, 0.4252, 0.5254], ["O", 0.8579, 0.7212, 0.0753], ["O", 0.5161, 0.3077, 0.7328], ["B", 0.0949, 0.9454, 0.2364], ["B", 0.5894, 0.6077, 0.1079], ["O", 0.3108, 0.6257, 0.7506], ["O", 0.568, 0.0356, 0.3407], ["B", 0.2042, 0.1388, 0.9241], ["O", 0.8317, 0.1475, 0.557], ["Y", 0.9726, 0.7092, 0.797], ["Y", 0.6806, 0.6009, 0.832], ["O", 0.2006, 0.0198, 0.9003], ["O", 0.0423, 0.9809, 0.1385], ["B", 0.0206, 0.4656, 0.6644], ["O", 0.4939, 0.799, 0.6599], ["Y", 0.8243, 0.5161, 0.0979], ["O", 0.6403, 0.1673, 0.171], ["B", 0.8421, 0.4125, 0.8411], ["O", 0.3447, 0.9332, 0.5137], ["B", 0.9298, 0.9662, 0.8863], ["B", 0.3884, 0.4098, 0.1374], ["O", 0.9478, 0.1288, 0.3233], ["O", 0.2972, 0.3664, 0.6055], ["O", 0.6622, 0.5932, 0.0252], ["O", 0.4297, 0.167, 0.2963], ["O", 0.6629, 0.505, 0.4438], ["O", 0.2317, 0.4017, 0.7838], ["O", 0.1988, 0.8927, 0.2173], ["B", 0.5831, 0.8386, 0.5898], ["B", 0.5757, 0.4652, 0.4852], ["O", 0.4812, 0.8696, 0.1982], ["O", 0.8183, 0.6189, 0.7025], ["O", 0.8979, 0.0564, 0.8257], ["B", 0.2764, 0.0247, 0.5352], ["Y", 0.422, 0.1749, 0.101], ["O", 0.7987, 0.7454, 0.8918], ["O", 0.1046, 0.4002, 0.6254], ["O", 0.8148, 0.6365, 0.243], ["Y", 0.3769, 0.9812, 0.3365], ["Y", 0.8147, 0.1963, 0.7459], ["O", 0.8254, 0.2347, 0.2123], ["B", 0.5793, 0.358, 0.8164], ["B", 0.1063, 0.4588, 0.1112], ["B", 0.2736, 0.9333, 0.9238], ["O", 0.9908, 0.1781, 0.6592], ["O", 0.7925, 0.4247, 0.7315], ["O", 0.9053, 0.3205, 0.8589], ["O", 0.185, 0.4845, 0.025], ["Y", 0.4226, 0.9734, 0.6911], ["O", 0.5362, 0.7233, 0.8397], ["O", 0.4931, 0.3632, 0.1577], ["B", 0.5086, 0.7604, 0.2219], ["B", 0.9446, 0.1318, 0.5652], ["O", 0.6449, 0.1719, 0.663], ["B", 0.5307, 0.147, 0.3457], ["Y", 0.0827, 0.0456, 0.742], ["O", 0.1433, 0.6891, 0.8473], ["O", 0.8659, 0.961, 0.392], ["O", 0.2814, 0.1837, 0.9875], ["Y", 0.4845, 0.8336, 0.9728], ["O", 0.0179, 0.5068, 0.7717], ["O", 0.5194, 0.6984, 0.1176], ["O", 0.55, 0.4598, 0.8472], ["O", 0.1193, 0.1902, 0.8674], ["O", 0.3443, 0.8922, 0.849], ["O", 0.5501, 0.968, 0.8399], ["O", 0.6938, 0.3641, 0.1588], ["O", 0.6724, 0.2979, 0.8588], ["B", 0.7789, 0.7757, 0.9992], ["B", 0.2467, 0.6491, 0.8399], ["B", 0.8331, 0.8785, 0.3205], ["O", 0.9922, 0.7673, 0.6222], ["B", 0.8566, 0.7285, 0.1923], ["O", 0.6588, 0.773, 0.5463], ["O", 0.8199, 0.4934, 0.9164], ["O", 0.9283, 0.4859, 0.5981], ["O", 0.2375, 0.0336, 0.6431], ["O", 0.5926, 0.5285, 0.1935], ["O", 0.7215, 0.8586, 0.3082], ["O", 0.6942, 0.8406, 0.0404], ["B", 0.2875, 0.5429, 0.0193], ["B", 0.2635, 0.9404, 0.1326], ["O", 0.5464, 0.6074, 0.683], ["O", 0.0011, 0.4523, 0.0724], ["B", 0.9348, 0.9905, 0.1017], ["Y", 0.3689, 0.2667, 0.4716], ["B", 0.2317, 0.3755, 0.2538], ["B", 0.584, 0.0304, 0.9252], ["Y", 0.6774, 0.0769, 0.4995], ["Y", 0.4097, 0.4815, 0.7099], ["O", 0.3755, 0.5101, 0.0881], ["O", 0.0049, 0.0595, 0.5015]]}, "structure_after_r2scan": {"lattice_angstrom": [[11.832, 0.324, -0.019], [0.324, 12.201, -0.302], [-0.019, -0.302, 12.001]], "sites_fractional": [["O", 0.5219, 0.2542, 0.9803], ["O", 0.0662, 0.951, 0.3372], ["Y", 0.6562, 0.9751, 0.1761], ["O", 0.1302, 0.4373, 0.2223], ["B", 0.8413, 0.5053, 0.666], ["O", 0.3057, 0.3456, 0.171], ["O", 0.448, 0.1561, 0.6312], ["B", 0.7169, 0.2469, 0.1849], ["B", 0.5157, 0.7127, 0.7223], ["O", 0.2907, 0.8956, 0.0271], ["O", 0.9952, 0.8901, 0.8145], ["O", 0.8524, 0.0359, 0.1617], ["Y", 0.0845, 0.3787, 0.8873], ["B", 0.9721, 0.0164, 0.3871], ["O", 0.9119, 0.9413, 0.9946], ["B", 0.5355, 0.207, 0.6792], ["O", 0.57, 0.2132, 0.4347], ["Y", 0.6913, 0.685, 0.3834], ["O", 0.5248, 0.7327, 0.3108], ["B", 0.6171, 0.2252, 0.929], ["O", 0.2999, 0.6106, 0.9532], ["O", 0.5389, 0.0267, 0.0307], ["O", 0.3178, 0.045, 0.1596], ["B", 0.2144, 0.3794, 0.6869], ["O", 0.2749, 0.1135, 0.4568], ["O", 0.2541, 0.3613, 0.3626], ["B", 0.5945, 0.4249, 0.176], ["O", 0.8726, 0.7019, 0.4469], ["O", 0.5844, 0.9459, 0.5832], ["O", 0.6681, 0.1205, 0.9165], ["O", 0.9056, 0.8124, 0.2391], ["B", 0.879, 0.1273, 0.2358], ["B", 0.9336, 0.7172, 0.531], ["O", 0.483, 0.4309, 0.5233], ["O", 0.8574, 0.7168, 0.0666], ["O", 0.5138, 0.3105, 0.7358], ["B", 0.1035, 0.9413, 0.2335], ["B", 0.5861, 0.6122, 0.098], ["O", 0.3, 0.6276, 0.7592], ["O", 0.5711, 0.0376, 0.3415], ["B", 0.2069, 0.1447, 0.924], ["O", 0.8272, 0.139, 0.5605], ["Y", 0.9688, 0.7041, 0.7911], ["Y", 0.6797, 0.6004, 0.8242], ["O", 0.1961, 0.0261, 0.9086], ["O", 0.0482, 0.971, 0.1363], ["B", 0.0189, 0.4481, 0.6703], ["O", 0.4947, 0.8034, 0.6573], ["Y", 0.8172, 0.5097, 0.0916], ["O", 0.6392, 0.1725, 0.1829], ["B", 0.8413, 0.4139, 0.8339], ["O", 0.354, 0.9451, 0.508], ["B", 0.9352, 0.9629, 0.8837], ["B", 0.3869, 0.4181, 0.1532], ["O", 0.9438, 0.1168, 0.3243], ["O", 0.2984, 0.3729, 0.6113], ["O", 0.659, 0.5962, 0.0146], ["O", 0.4294, 0.1705, 0.3], ["O", 0.6446, 0.5132, 0.4274], ["O", 0.2403, 0.4031, 0.7955], ["O", 0.2168, 0.9022, 0.2159], ["B", 0.5849, 0.8342, 0.5871], ["B", 0.5648, 0.4736, 0.4775], ["O", 0.4856, 0.8802, 0.187], ["O", 0.8146, 0.6106, 0.6908], ["O", 0.9079, 0.0636, 0.8445], ["B", 0.2805, 0.035, 0.535], ["Y", 0.4222, 0.1833, 0.1074], ["O", 0.7963, 0.7418, 0.8846], ["O", 0.1037, 0.3698, 0.6484], ["O", 0.8168, 0.6363, 0.2303], ["Y", 0.377, 0.9896, 0.3335], ["Y", 0.8145, 0.189, 0.7537], ["O", 0.8294, 0.2275, 0.2088], ["B", 0.5791, 0.3627, 0.8167], ["B", 0.1013, 0.4559, 0.1149], ["B", 0.2774, 0.942, 0.9233], ["O", 0.9864, 0.1652, 0.6636], ["O", 0.7846, 0.426, 0.7286], ["O", 0.9064, 0.3216, 0.8488], ["O", 0.1798, 0.4841, 0.033], ["Y", 0.427, 0.9801, 0.6918], ["O", 0.5363, 0.7314, 0.8346], ["O", 0.4937, 0.377, 0.1828], ["B", 0.5066, 0.7715, 0.2121], ["B", 0.9418, 0.1209, 0.5668], ["O", 0.6434, 0.1642, 0.6733], ["B", 0.5316, 0.1485, 0.3502], ["Y", 0.0871, 0.0436, 0.7459], ["O", 0.1309, 0.6826, 0.866], ["O", 0.8659, 0.9549, 0.3885], ["O", 0.2884, 0.1865, 0.984], ["Y", 0.4954, 0.8472, 0.9711], ["O", 0.0153, 0.5059, 0.7713], ["O", 0.5138, 0.7039, 0.1097], ["O", 0.5515, 0.4672, 0.842], ["O", 0.1243, 0.1966, 0.8636], ["O", 0.3493, 0.9041, 0.8447], ["O", 0.5562, 0.9759, 0.841], ["O", 0.6951, 0.3628, 0.1637], ["O", 0.6701, 0.3017, 0.8648], ["B", 0.7794, 0.7725, 0.9936], ["B", 0.2374, 0.6426, 0.8527], ["B", 0.835, 0.8721, 0.3162], ["O", 0.9978, 0.7354, 0.6133], ["B", 0.8588, 0.7243, 0.1829], ["O", 0.6577, 0.7622, 0.54], ["O", 0.8234, 0.4969, 0.9107], ["O", 0.9287, 0.4616, 0.5985], ["O", 0.2409, 0.0412, 0.6434], ["O", 0.5999, 0.5363, 0.1826], ["O", 0.7224, 0.8548, 0.3038], ["O", 0.6928, 0.8418, 0.0366], ["B", 0.2811, 0.5391, 0.0291], ["B", 0.2723, 0.9511, 0.1294], ["O", 0.5399, 0.6109, 0.6776], ["O", 0.9977, 0.442, 0.0707], ["B", 0.9396, 0.9797, 0.0976], ["Y", 0.3663, 0.2705, 0.4734], ["B", 0.2262, 0.3812, 0.2608], ["B", 0.588, 0.0405, 0.9265], ["Y", 0.6741, 0.0706, 0.5057], ["Y", 0.4081, 0.4895, 0.7106], ["O", 0.3686, 0.5139, 0.1036], ["O", 0.0053, 0.0505, 0.4989]]}, "run_times": ["r²SCAN and HSE06 on the channel's crystal in our DFT code (4 atoms): 11 s on 16 vCPUs (Intel Xeon).", "melt, quench and vibrations of the glass with PET-MAD, 6 runs (125 atoms): 1,434 to 1,742 s each on 4 vCPUs (Intel Xeon).", "r²SCAN relaxation of the glass in our DFT code, 6 runs (125 atoms): 213 to 490 s each on 16 vCPUs (AMD EPYC, Intel Xeon).", "levels of the glass in our DFT code, once with HSE06 and twice with dielectric-dependent PBE0, 6 runs (125 atoms): 249 to 910 s each on 16 vCPUs (AMD EPYC, Intel Xeon).", "melt and quench of the insulator on the channel with PET-MAD, 10 runs (302 atoms): 720 to 1,773 s each on 16 vCPUs (AMD EPYC, Intel Xeon).", "r²SCAN relaxation of the stack in our DFT code, 10 runs (392 atoms): 512 to 1,611 s each on 16 vCPUs (AMD EPYC, Intel Xeon)."]}